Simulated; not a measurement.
{"formula": "BaPb2IF5", "space_group": "P4/nmm", "property": "effective masses", "method": {"name": "r²SCAN without spin–orbit coupling or phonons, as the bare bands' conductivity masses, averaged over each edge's carriers at 300 K", "program": "The DFT code and BoltzTraP2 26.3.1", "known_error": "Without spin–orbit coupling, masses in compounds of Tl, Pb, Bi, Po or At can be far off, and in our tests on two lead chalcogenides were about four times the measured ones or more."}, "notes": ["A carrier's mass is the harmonic mean over directions.", "The distance to the next band is the least at one k-point, among the states within 0.1 eV of the edge.", "Spin–orbit coupling on its heavy atoms can change the masses markedly.", "Spin–orbit coupling splits a degenerate valence top, and can make the holes' density-of-states mass lighter.", "Values are capped at 50 mₑ. A heavier mass is only rough, and the interpolation's noise can make it far too light.", "The remaining notes are on the crystal's structure and ground state.", "Without spin–orbit coupling, the gap in r²SCAN of a halide of Tl or Pb is typically about 10% too narrow.", "With spin–orbit coupling a gap in r²SCAN is usually too narrow, so it needn't be nearer the real one than the gap without."], "caution": "Some of these results are doubtful; see the notes after them.", "structure": {"origin_choice": 2, "cell": {"a": 6.05, "c": 10.006}, "sites": [["Ba", "2a", 0.75, 0.25, 0], ["Pb", "2c", 0.25, 0.25, 0.2629], ["Pb", "2c", 0.25, 0.25, 0.6961], ["I", "2b", 0.75, 0.25, 0.5], ["F", "2c", 0.25, 0.25, 0.0344], ["F", "8j", 0.0141, 0.0141, 0.8222]], "relaxed_in": "r²SCAN", "starting_structure": "a calculated one from the Materials Project"}, "values": {"electron_mass_mₑ": 0.46, "electron_density_of_states_mass_mₑ": 0.46, "effective_density_of_conduction_states_at_300_K_per_cm3": 7.8e+18, "conduction_bottom_at": "Γ", "distance_to_the_next_conduction_band_eV": 0.38, "hole_mass_mₑ": 1.0, "hole_masses_by_direction_mₑ": {"in the ab plane": 0.68, "along c": "over 50"}, "hole_density_of_states_mass_mₑ": 4.0, "effective_density_of_valence_states_at_300_K_per_cm3": 2e+20, "valence_top_at": "M", "distance_to_the_next_valence_band_eV": 0.0}, "ground_state": {"method": "r²SCAN", "program": "dft", "energy_above_hull_meV_per_atom": 0, "magnetic_order": "none"}, "notes_on_the_results": {"notes": ["Holes, whose edge lies at M: 0.68 mₑ in the ab plane and over 150 along c, with a harmonic mean of 1.02. Their density-of-states mass, with all bands and valleys, is 3.99 mₑ. Two bands meet at the edge.", "With spin–orbit coupling the valence top is at A, so the holes' masses may differ from these."]}, "run_times": {"this_property": ["r²SCAN single point with band energies, 2 runs (18 atoms, 36 k-points): 22 s (bands at 1 k-point) and 24 s (bands at 24 k-points) on 4 vCPUs (AMD EPYC).", "r²SCAN single point with band energies, 5 runs (18 atoms, 36 k-points): from 19 s (bands at 246 k-points) to 30 s (bands at 320 k-points) on 16 vCPUs (AMD EPYC), summing to 1.9 min.", "BoltzTraP2, band interpolation and Boltzmann transport (18 atoms, 7 bands, 612 irreducible k-points): 10 s on 4 vCPUs (AMD EPYC).", "Together these used 34 vCPU-minutes."]}}